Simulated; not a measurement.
{"formula": "CeMoO4Cl", "space_group": "Pc", "property": "relaxed structure and ground state", "method": {"name": "BLYP", "program": "dft", "in_general": "The crystal is relaxed with density functional theory in a plane-wave PAW code, using BLYP, a GGA functional, with spin. DFT starts from a learned potential's guess (PET-MAD or PET-OMat) where that lies near the starting structure, and from the starting structure too where the guess goes far. A few collinear magnetic orders are tried wherever a moment survives, and the relaxation keeps the starting symmetry unless such an order lowers it. All this is at 0 K, for perfectly ordered crystals, without zero-point energy, spin–orbit coupling, a Hubbard U or long-range dispersion forces."}, "notes": ["Ce's 4f electrons are in the valence. Functionals often place such levels poorly, and we haven't tested BLYP on them."], "structure": {"cell": {"a": 9.857, "b": 6.044, "c": 7.978, "beta": 90.03}, "sites": [["Ce", "2a", 0, 0.0519, 0], ["Ce", "2a", 0.4323, 0.4467, 0.2493], ["Mo", "2a", 0.5703, 0.0043, 0.0312], ["Mo", "2a", 0.8619, 0.4929, 0.7809], ["O", "2a", 0.4846, 0.2671, 0.5301], ["O", "2a", 0.4895, 0.2605, 0.961], ["O", "2a", 0.5537, 0.0741, 0.2504], ["O", "2a", 0.6851, 0.5033, 0.2478], ["O", "2a", 0.7469, 0.0087, 0.4998], ["O", "2a", 0.8782, 0.4245, 0.0004], ["O", "2a", 0.9422, 0.2334, 0.281], ["O", "2a", 0.948, 0.2391, 0.7119], ["Cl", "2a", 0.2068, 0.4795, 0.9962], ["Cl", "2a", 0.2251, 0.0184, 0.2517]], "relaxed_in": "BLYP", "starting_structure": "a measured one from the Crystallography Open Database", "before_relaxation": {"space_group": "Pc", "cell": {"a": 9.551, "b": 5.793, "c": 7.95, "beta": 90.01}, "sites": [["Ce", "2a", 0, 0.0497, 0], ["Ce", "2a", 0.414, 0.4504, 0.2494], ["Mo", "2a", 0.5642, 0.002, 0.0349], ["Mo", "2a", 0.8492, 0.4941, 0.7833], ["O", "2a", 0.4694, 0.2714, 0.5238], ["O", "2a", 0.4751, 0.2634, 0.9682], ["O", "2a", 0.5465, 0.0702, 0.2514], ["O", "2a", 0.6711, 0.4984, 0.2404], ["O", "2a", 0.7446, 0.0269, 0.5009], ["O", "2a", 0.8568, 0.4391, 0.0015], ["O", "2a", 0.9351, 0.2304, 0.2746], ["O", "2a", 0.9403, 0.239, 0.7199], ["Cl", "2a", 0.1822, 0.4896, 0.9986], ["Cl", "2a", 0.2301, 0.0092, 0.2474]]}}, "values": {"volume_Å3_per_atom": 16.97, "density_g_per_cm3": 4.69, "formation_energy_eV_per_atom": -2.629, "band_gap_eV": 0.23, "least_direct_gap_eV": 0.23, "magnetic_order": "ferromagnetic", "net_spin_moment_μB_per_formula_unit": 1.0, "largest_atomic_spin_moment_μB": 0.9}, "measured": ["Measured at 297 K: a = 9.551 Å, b = 5.793 Å, c = 7.950 Å and β = 90.01° (Jiao et al., Dalton Transactions, 2023; COD 7714750). The relaxed volume is 8.1% larger. In the measured cell, the relaxed fractional coordinates put every atom within 0.17 Å of its measured place."], "notes_on_the_results": {"notes": ["Relaxed CeMoO₄Cl: space group Pc, 28 atoms in the primitive cell, 16.97 Å³ per atom, 4.69 g/cm³", "Neighbours: Ce1 and Ce2 have 6 O at 2.49 to 2.62 Å and 3 Cl at 3.00 to 3.30 Å. Mo1 and Mo2 have 5 O (4 at 1.76 to 1.84 and 1 at 2.30 Å) [distorted MoO₅ trigonal bipyramid]. O1, O2, O7 and O8 have 1 Mo at 1.83 to 1.84 Å and 2 Ce at 2.49 to 2.62 Å. O3 and O6 have 2 Mo (1 at 1.81 and 1 at 2.30 Å) (153° apart) and 1 Ce at 2.55 Å. O4 and O5 have 1 Mo at 1.76 Å and 1 Ce at 2.52 Å. Cl1 and Cl2 have 3 Ce at 3.00 to 3.30 Å. The shortest Ce–Mo distance is 3.47 Å and Mo–Mo 3.99 Å.", "DFT ends in this structure both from the starting structure and from a learned potential's guess.", "Formation energy: −2.629 eV per atom, from fcc Ce (space group Fm-3m), bcc Mo (space group Im-3m), O₂ molecules and Cl₂ molecules.", "Magnetism: undecided, since the runs disagree on how the lowest states rank. One has a net moment of 0.5 μB per formula unit, and the results here are for another, which is ferromagnetic, with a net moment of 1.00 μB per formula unit (μ₀M = 0.098 T). The moments within atomic spheres, whose radii are about 0.4 of each atom's shortest bond and so grow with it, are Ce1 0.90, Ce2 0.90 μB.", "This is the lowest state found from 19 collinear starts. On the structure relaxed from parallel spins, rougher runs with fewer k-points give the states these energies in meV per Ce, by the share of pairs that are opposed: none of Ce1–Ce1 at 4.04 Å, all of Ce1–Ce2 at 5.28 Å and all at 6.40 Å, −3.1; none of Ce1–Ce1 at 4.04 Å, all of Ce1–Ce2 at 5.28 Å and none at 6.40 Å, −3.1; all of Ce1–Ce1 at 4.04 Å, all of Ce1–Ce2 at 5.28 Å and all at 6.40 Å, −2.8; parallel, 0. With each relaxed and with the full k-points, the best other state lies 0.1 meV per Ce higher. The list leaves out further states, from −2.7 up.", "This order strains the crystal by up to 0.6% and shifts atoms by up to 0.04 Å, which is averaged out in the structure above.", "Band gap (BLYP): 0.23 eV, direct, at a point near k = (0.5, 0.41, 0). Both edges belong to the majority spin. The valence bands are as high at the zone-boundary point k = (0.5, 0, 0), to within 0.01 eV. Here k is in the reciprocal axes of the conventional cell."]}, "run_times": {"this_calculation": ["The learned potential PET-MAD, first guess at the structure, which DFT may not use (28 atoms): 16 s on 4 vCPUs (AMD EPYC).", "BLYP single point, 6 runs (28 atoms, 24 k-points): from 23 s (light settings) to 4.1 min (spin-polarised, light settings) on 4 vCPUs (AMD EPYC), summing to 17 min.", "BLYP single point, 21 runs (spin-polarised): from 56 s (56 atoms, 12 k-points, light settings) to 14 min (28 atoms, 90 k-points) on 16 vCPUs, summing to 1.7 h.", "BLYP relaxation, with its SCF unconverged, 2 runs (28 atoms, spin-polarised): 3.6 min (48 k-points) and 10 min (90 k-points, 4 steps) on 16 vCPUs (AMD EPYC).", "BLYP relaxation, 5 runs (28 atoms, spin-polarised): from 2.1 min (48 k-points, 2 steps) to 47 min (90 k-points, 21 steps) on 16 vCPUs (AMD EPYC), summing to 82 min.", "BLYP single point with band energies, 3 runs (28 atoms, 90 k-points, spin-polarised): from 13 min (bands at 46 k-points) to 19 min (bands at 153 k-points) on 16 vCPUs, summing to 48 min.", "Together these used 66 vCPU-hours."]}}